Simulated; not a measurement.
{"formula": "Fe3Rh4Si", "space_group": "I4/mmm", "property": "optical response and colour of a metal", "method": {"name": "r²SCAN", "program": "dft", "known_error": "In our tests on 21 metals, its reflectance near 633 nm missed the measured one by 4 percentage points in the median, but by 19 to 28 in copper, TiN and AuAl₂, and in an earlier test by 38 in VN."}, "notes": ["The spectrum is that of independent particles, without local fields or spin–orbit coupling. The free electrons' damping isn't calculated, but taken as 0.1 eV. The transitions between bands are smeared by 0.1 eV, and their lifetimes, which would smooth peaks and dips, are left out.", "A reflectance is a flat surface's at normal incidence, and the colour is that of its mirror reflection in daylight. They and ε are means over polarisations. The film is free-standing and has that mean ε, and the sunlight is AM1.5G. The sphere is far smaller than the wavelength, and a value for a range is a mean over photon energy. The dip is the lowest clear local minimum from 390 to 750 nm, and its place is only rough.", "These are the figures of the magnetic order that is given, and can change much with that order. The plasma energy and colour can be far off if the moments are false.", "The lowest plasmon is taken as the first energy at which ε₁ rises through zero with an ε₂ under 2, or under 5 if that zero is sharp. The strongest peak of energy loss can lie far higher. Over 8 eV ε₁ often grazes zero, so the plasmon can be many eV wide, and another zero could have counted. Its energy hasn't been tested against measurement.", "The remaining notes are on the crystal's structure and ground state.", "r²SCAN puts the magnetic metals Cr, Fe and Co too low in energy beside many of their compounds, so one that has been made can seem unstable, most of all where that element is among its competing phases.", "r²SCAN can give a metal moments that are too large, or that the real one lacks, and can choose the wrong order."], "caution": "The crystal's structure or ground state is in some doubt; see the notes after the results.", "values": {"unscreened_plasma_energy_of_free_electrons_eV": 4.33, "least_unscreened_plasma_energy_over_polarisations_eV": 4.23, "polarisation_of_plasmon_and_onset": "none, as they are those of the mean ε", "lowest_plasmon_eV": 17.38, "interband_onset_eV": null, "reflectance_percent": {"450 nm": 55, "550 nm": 53, "633 nm": 54, "650 nm": 53}, "permittivity_at_633_nm": {"ε1": 7.8, "ε2": 25}, "dip_in_reflectance": {"wavelength_nm": 720, "reflectance_percent": 51}, "interband_ε2": {"0.5 eV": 48, "0.75 eV": 30, "1 eV": 25, "1.25 eV": 25, "1.5 eV": 23, "2 eV": 25, "3 eV": 21, "5 eV": 6.9}, "colour_CIELAB": {"L*": 78, "a*": 1, "b*": -2, "C*": 2}, "sunlight_absorbed_by_an_opaque_piece_percent": 43, "daylight_through_a_10_nm_film_percent": 18, "width_of_hyperbolic_range_eV": 0.0, "absorption_of_a_small_sphere_in_water_um2_per_um3": {"400 to 700 nm": 10, "700 to 1350 nm": 5.1}, "mean_interband_ε2_from_800_to_2500_nm": 28}, "structure": {"cell": {"a": 4.077, "c": 12.659}, "sites": [["Fe", "2a", 0, 0, 0], ["Fe", "4e", 0, 0, 0.2504], ["Rh", "8g", 0, 0.5, 0.1173], ["Si", "2b", 0, 0, 0.5]], "relaxed_in": "r²SCAN", "starting_structure": "a calculated one from the Alexandria database"}, "ground_state": {"method": "r²SCAN", "program": "dft", "energy_above_hull_meV_per_atom": 19, "magnetic_order": "ferromagnetic"}, "notes_on_the_results": {"notes": ["The free electrons' plasma energy is 4.33 eV (4.2 across c and 4.5 along c). The mean ε₁ first rises through zero at 1.02 eV, but with an ε₂ of 26 that is too damped to count as a plasmon. The lowest zero that is sharp, or has little loss, is the plasmon at 17.38 eV.", "The mean ε₂ of the transitions between bands is already over 1 at 0.3 eV, the lowest energy that is looked at, so no onset is given. A clear window, in which it stays under 1 just above the plasmon, is looked for only where the plasmon lies under 5 eV.", "At 633 nm, depending on the polarisation, it reflects 55% across c and 52% along c, a contrast of 3 points.", "The absorption of a small sphere of it in water has no strong, clear peak between 0.5 and 5 eV, but rises to 78 μm² per μm³ by 5 eV. The sphere's plasmon needs ε₁ near −3.5 and a small ε₂.", "From 0.89 eV to 1.34 eV, ε₁ is negative for one polarisation and positive for another, and that is the widest of several such stretches. But to count as hyperbolic it has to be larger in size than ε₂ in both, and no such range is 0.05 eV wide. Within that stretch it comes nearest at 1.14 eV, where ε is 9.6 + 27i across c and −8.3 + 23i along c.", "The remaining notes are on the crystal's structure and ground state.", "The ground state leaves out spin–orbit coupling, which is strong on Rh, and can change or remove the moments, and with them the order and any gap."]}, "run_times": {"this_property": ["r²SCAN single point with independent-particle optics (8 atoms, 864 k-points, 137 bands, k·p interpolation between the k-points, spin-polarised): 3.3 min on 4 vCPUs (AMD EPYC)."]}}